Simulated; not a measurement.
{"formula": "IrGa", "space_group": "Pm-3m", "property": "vacancy", "of": {"defect": "Ga vacancy", "charge": 0}, "method": {"name": "r²SCAN supercell, relaxed in a fixed cell", "program": "dft", "known_error": "In 25 pure metals the vacancy's energy was 0.3 eV from the measured one on average and up to 1.1 eV off; no alloy or metallic compound was checked, and of magnetic compounds only two oxides, whose O vacancies were 0.3 and 0.9 eV too high."}, "notes": ["It is in a supercell of 64 atoms that repeats every 10.5 Å.", "In the compound the chemical potential of Ga is at most its element's, and wherever it is lower, the vacancy costs less by as much.", "The values leave out spin–orbit coupling.", "The remaining notes are on the crystal's structure and ground state.", "A real form can lie above another if it is made at high pressure or temperature. DFT can also misrank two forms, as r²SCAN puts rutile above anatase, and hcp Co above bcc."], "structure": {"cell": {"a": 3.026}, "sites": [["Ir", "1a", 0, 0, 0], ["Ga", "1b", 0.5, 0.5, 0.5]], "relaxed_in": "r²SCAN", "starting_structure": "a measured one from the Crystallography Open Database"}, "values": {"formation_energy_with_its_atom_put_in_its_element_eV": 0.09, "the_same_with_no_atom_moved_eV": 0.43, "element_as": "α-Ga (space group Cmce)", "change_of_net_moment_muB": 0.0}, "ground_state": {"method": "r²SCAN", "program": "dft", "energy_above_hull_meV_per_atom": 11, "magnetic_order": "none"}, "notes_on_the_results": {"notes": ["Relaxing moves the nearest atoms: 8 Ir by 0.04 Å outwards; 6 Ga by 0.12 Å inwards.", "A learned potential (PET-OMat) gave DFT its first guess, and found no other low minimum by pushing the atoms around this vacancy.", "The remaining notes are on the crystal's structure and ground state.", "The crystal lies 11 meV per atom above another structure of this formula, one built by analogy with a form of ZrIr, in space group C2/m."]}, "run_times": {"this_property": ["The learned potential PET-OMat, relaxations of a supercell with a vacancy (63 atoms, 1 defect position): 56 s on 16 vCPUs (Intel Xeon).", "r²SCAN relaxation in a fixed cell, 2 runs (3×3×3 k-mesh): 21 s (64 atoms, 3 steps) and 39 s (63 atoms, 4 steps) on 16 vCPUs (Intel Xeon).", "r²SCAN single point, 4 runs (63 atoms): from 22 s (3×3×3 k-mesh) to 48 s (6×6×6 k-mesh) on 16 vCPUs (Intel Xeon), summing to 2.3 min.", "r²SCAN single point, 2 runs (2 atoms): 5 s (864 k-points) and 7 s (6,912 k-points) on 4 vCPUs (Intel Xeon).", "Together these used 69 vCPU-minutes.", "Its runs, timed or not, include those on the perfect crystal, but not any shared ones behind its element's energy."]}}